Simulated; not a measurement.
{"formula": "LaZrF7", "space_group": "P2_1", "property": "elastic stiffness", "method": {"name": "r²SCAN, from the stresses under strains of about 1% with the atoms relaxed, at 0 K", "program": "dft", "known_error": "In our tests of r²SCAN on semiconductors and insulators without moments, the bulk modulus was typically 6% from the measured one (167 crystals), and the shear modulus 4%, mostly too high (57)."}, "notes": ["The constants are the independent ones, in Voigt's notation, with x along a and y in the plane of a and b.", "The first three moduli are a polycrystal's, as Hill's means of Reuss's and Voigt's bounds, and they give the sound speeds and the Debye temperature. The hydrostatic bulk modulus is a single crystal's, in the limit of zero pressure. The minimum conductivity is Cahill's estimate of what vibrations alone would carry in the same solid fully disordered, at high temperature, and isn't the crystal's.", "An elastically stable crystal can still have unstable vibrations.", "The remaining notes are on the crystal's structure and ground state.", "The gap of a halide in r²SCAN is typically 25 to 35% too narrow, by our tests."], "caution": "Some of these results are doubtful; see the notes after them.", "structure": {"cell": {"a": 6.36, "b": 5.91, "c": 8.548, "beta": 102.51}, "sites": [["La", "2a", 0.1581, 0, 0.1877], ["Zr", "2a", 0.3103, 0.0101, 0.7234], ["F", "2a", 0.0711, 0.7832, 0.7127], ["F", "2a", 0.0617, 0.6778, 0.0288], ["F", "2a", 0.1028, 0.2722, 0.7074], ["F", "2a", 0.2636, 1.0009, 0.4834], ["F", "2a", 0.3536, 0.019, 0.9637], ["F", "2a", 0.4579, 0.7449, 0.2696], ["F", "2a", 0.4552, 0.2734, 0.2564]], "relaxed_in": "r²SCAN", "starting_structure": "a calculated one from the Materials Project"}, "values": {"bulk_modulus_GPa": 42.6, "shear_modulus_GPa": 22.5, "young_modulus_GPa": 57.4, "poisson_ratio": 0.28, "elastically_stable": true, "elastic_constants_GPa": {"C11": 76.2, "C12": 46.7, "C13": 24.6, "C22": 49.9, "C23": 15.3, "C33": 109, "C44": 17.1, "C55": 16.9, "C66": 61.2, "C15": 4.4, "C25": 7.5, "C35": -6.8, "C46": 1.9}, "density_g_per_cm3": 3.84, "hydrostatic_bulk_modulus_GPa": 39.8, "bulk_modulus_bounds_GPa": [39.8, 45.4], "shear_modulus_bounds_GPa": [16.1, 29.0], "universal_anisotropy_index": 4.1, "bulk_over_shear_modulus": 1.89, "young_moduli_along_x_y_z_GPa": [31.3, 19.8, 97.0], "linear_compressibilities_along_x_y_z_per_TPa": [-0.46, 19.5, 6.15], "longitudinal_sound_speed_km_per_s": 4.35, "transverse_sound_speed_km_per_s": 2.42, "mean_sound_speed_km_per_s": 2.7, "debye_temperature_K": 310, "minimum_lattice_thermal_conductivity_W_per_m_K": 0.76}, "ground_state": {"method": "r²SCAN", "program": "dft", "energy_above_hull_meV_per_atom": 33, "magnetic_order": "none"}, "notes_on_the_results": {"notes": ["The crystal is so anisotropic that its polycrystal's shear modulus, and what follows from that, is only a rough guide."]}, "run_times": {"this_property": ["r²SCAN relaxation in a fixed cell for the elastic constants, 9 runs (18 atoms, 60 k-points): from 10 s (1 step) to 32 s (6 steps) on 16 vCPUs (AMD EPYC), summing to 3.5 min."]}}